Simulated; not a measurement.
{"material": "amorphous SiO₂/largely crystalline HfO₂ with an oxide layer of 75% Al and 25% Ce", "family": "dipole layers between amorphous silica and largely crystalline hafnia", "design": {"dopant": "Al", "codopant": "Ce", "share": 25}, "added_cations_1e14_per_cm2": {"Al": 5.44, "Ce": 1.81}, "method": "Learned potentials made this structure. NEP89 quenched the two films, and PET-MAD relaxed them, and then, with every mass set to 25 u, melted the middle of the stack at 5000 K, held it at 3200 K for 4.5 ps, cooled it to 1400 K in 9 ps and then to 100 K, and relaxed it. r²SCAN at 500 eV (PAW, Γ point, dipole correction) then relaxed it for up to 12 steps, towards 0.12 eV/Å. Atoms tagged 0 stayed where the potentials put them, and those tagged 2 moved as one body. The undoped stacks' and crystalline oxides' values were calculated beforehand in the DFT code, with the same PAW files. A threshold shift is the vacuum step of a blank, which is the same stack with a layer of HfO₂, less this stack's.", "check_against_measurements": "This method missed its check: for six elements, differences between mean shifts were 0.32 V off, where 0.25 was allowed and predicting no change gives 0.44. That supports a large change's direction, and not its size. The other quantities are unchecked. Measured with Al alone, in other stacks: +40 mV for each 10¹⁴/cm² (Suarez-Segovia et al., IEEE Electron Device Letters), and +0.12 V for 0.56 nm of its oxide (Zheng et al., IEEE Transactions on Electron Devices, 2022). No measured shift was compared for Ce.", "limits": "There is no silicon channel, gate metal or fixed charge, and the layer was put at the interface by hand. The potentials have no explicit long-range electrostatics. PET-MAD's energies favour large dipoles more than r²SCAN's do, so it probably exaggerates differences between layers. The slab's free faces can set its gap. The melt's height is fixed by an assumed volume for each oxide, which the added thickness mostly repeats.", "note": "This is one small glass. Its step scatters from glass to glass by 0.6 to 1.2 V, depending on the layer, so only the mean of many is a prediction. A state's shares are as the DFT code divides it among the atoms, and another division would give other shares.", "zero_of_the_shifts": "The blank only adds HfO₂ to HfO₂, which should shift nothing, yet its vacuum step lies 0.26 ± 0.05 V from that of the stack with no layer, for an unknown cause. So the zero of these shifts is unsure by about that much, and those from the blank were mostly more negative than the measured ones. This layer's mean shift is negative from the blank and positive from the stack with no layer, so the calculation doesn't show which way it moves a threshold.", "threshold_shift_of_all_cells_V": {"mean": -0.021, "standard_error": 0.073, "cells": 122, "mean_from_the_stack_with_no_layer": 0.248}, "r2SCAN": {"vacuum_step_hafnia_less_silica_eV": -2.369, "slab_gap_eV": 0.868, "highest_filled_state_shares": {"O": 0.94, "Si": 0.04, "Hf": 0.0, "Al": 0.0, "Ce": 0.01}, "lowest_empty_state_shares": {"O": 0.05, "Si": 0.0, "Hf": 0.0, "Al": 0.0, "Ce": 0.95}, "threshold_shift_V": 0.743, "largest_force_left_eV_per_angstrom": 0.079, "dopants": {"Al": {"effective_coordination_number": 4.17, "oxygen_bond_angstrom": 1.798, "share_of_its_oxygens_on_Si": 0.23, "share_of_its_oxygens_on_Hf": 0.73}, "Ce": {"effective_coordination_number": 5.34, "oxygen_bond_angstrom": 2.276, "share_of_its_oxygens_on_Si": 0.36, "share_of_its_oxygens_on_Hf": 0.64}}, "Si_O_Si_bridges": 44, "oxygens_on_one_Si": 9, "O_O_bonds": 0}, "structure_from_the_learned_potentials": {"cell_angstrom": [10.5, 10.5, 29.0], "elements": "O Si O O O O O O O O O O O Si Si Si O O Si Si O O O O Si Si O Si Si O Si O Si O O O O Si O Si Si O O O Si O O O O O Si O O O O O O O Si O Si O Si O O Si Si Si Si O O O O Hf O O O Hf O O O Hf O O Hf O O Hf Hf O O Hf O O O O Hf O O O O Hf Hf O Hf O Hf Hf O Hf O O O Hf O O Hf O O Hf O O O Hf Hf O Hf O O O O Hf Hf O O Hf O O O O O Hf O O O O Al Ce Al Al O O Ce Al Al O O O Al O O O O O O", "tags": "100110001110111100110010000011100110110001111101011010011110000111001100121121222111221122211111122121222221211212221121221121112212211221112221111111111111111111111", "positions_angstrom": [[7.825, 9.025, 11.985], [8.002, 7.991, 6.24], [7.133, 3.147, 7.611], [7.868, 6.604, 9.693], [1.292, 6.332, 10.918], [8.863, 3.274, 5.704], [6.727, 7.056, 5.854], [1.797, 2.548, 8.69], [6.684, 6.95, 15.316], [2.503, 5.297, 14.67], [4.44, 5.547, 12.87], [3.029, 1.208, 6.776], [9.455, 0.219, 12.269], [6.458, 9.832, 12.077], [0.497, 1.708, 14.85], [4.004, 5.801, 14.422], [7.755, 9.486, 5.579], [6.931, 1.698, 5.354], [4.73, 4.662, 11.552], [2.179, 8.981, 11.889], [6.109, 5.636, 7.986], [7.339, 0.576, 7.715], [0.663, 4.329, 9.763], [2.779, 5.827, 8.592], [5.842, 5.8, 6.399], [6.678, 1.872, 8.482], [9.803, 2.257, 8.159], [6.895, 0.259, 6.156], [4.557, 9.02, 9.76], [3.977, 7.354, 19.957], [0.579, 6.675, 12.34], [10.271, 7.116, 8.372], [10.006, 3.238, 6.841], [2.723, 9.822, 13.17], [5.6, 3.307, 11.921], [5.298, 10.439, 6.158], [5.75, 5.418, 10.575], [6.86, 2.292, 11.634], [10.113, 4.796, 7.286], [2.876, 5.554, 6.992], [8.895, 7.682, 9.03], [7.029, 2.072, 10.026], [8.381, 2.687, 12.153], [5.588, 9.848, 10.685], [9.511, 9.169, 11.6], [0.312, 2.248, 13.321], [8.03, 8.326, 7.825], [3.265, 4.482, 10.799], [1.516, 6.285, 6.407], [5.671, 9.152, 13.33], [9.758, 1.773, 12.126], [4.183, 9.732, 8.324], [6.542, 0.925, 12.415], [0.881, 2.665, 6.192], [4.234, 6.1, 6.269], [9.287, 8.872, 10.001], [0.758, 9.4, 11.344], [3.245, 8.731, 10.692], [2.034, 5.222, 9.975], [3.01, 3.944, 6.799], [10.464, 6.344, 6.948], [6.355, 4.455, 5.584], [4.367, 0.51, 7.362], [7.815, 5.176, 16.752], [0.004, 1.998, 10.709], [6.278, 6.37, 9.41], [2.219, 2.569, 7.11], [7.271, 3.165, 5.998], [0.36, 2.771, 9.374], [5.321, 7.662, 9.366], [9.401, 7.14, 5.942], [5.075, 1.674, 8.264], [7.382, 7.283, 20.003], [9.183, 10.11, 23.218], [3.845, 10.062, 19.693], [1.722, 0.727, 15.273], [5.683, 8.646, 21.824], [8.973, 5.874, 19.546], [2.183, 0.869, 21.638], [2.184, 3.395, 21.826], [7.433, 0.903, 23.593], [7.457, 8.564, 18.387], [0.421, 9.824, 19.719], [7.483, 10.015, 19.815], [7.432, 7.528, 22.114], [3.931, 6.154, 23.585], [2.283, 7.29, 17.97], [3.92, 3.233, 18.259], [2.183, 10.112, 23.219], [3.934, 8.962, 23.645], [9.181, 0.864, 21.635], [5.718, 0.587, 19.587], [7.468, 2.084, 19.966], [2.393, 1.768, 17.933], [9.179, 9.806, 17.945], [9.627, 4.259, 18.516], [5.73, 8.835, 15.209], [3.933, 0.904, 23.589], [2.183, 8.644, 21.827], [7.206, 4.865, 19.544], [5.684, 6.12, 21.632], [2.421, 5.975, 19.487], [3.933, 2.279, 22.118], [9.183, 3.39, 21.829], [5.683, 4.863, 23.214], [7.43, 3.714, 23.644], [3.931, 7.53, 22.116], [8.238, 0.538, 16.331], [7.432, 8.962, 23.641], [3.875, 8.647, 18.28], [3.982, 2.113, 19.97], [0.434, 3.711, 23.644], [9.11, 7.234, 18.019], [5.684, 10.113, 23.218], [9.184, 8.641, 21.826], [0.43, 6.152, 23.594], [9.236, 0.714, 19.549], [0.449, 6.916, 19.817], [9.186, 6.113, 21.633], [2.016, 0.641, 19.548], [2.177, 6.118, 21.635], [3.934, 3.713, 23.644], [0.421, 1.9, 20.015], [0.433, 8.449, 18.148], [0.432, 7.524, 22.119], [6.291, 0.336, 15.525], [7.543, 3.36, 18.075], [5.716, 6.879, 17.963], [0.434, 8.961, 23.646], [7.432, 6.155, 23.585], [5.712, 9.525, 18.112], [2.182, 4.862, 23.217], [7.432, 2.276, 22.119], [2.084, 9.788, 17.804], [4.037, 7.422, 14.871], [0.433, 2.276, 22.118], [5.683, 3.396, 21.824], [8.924, 1.768, 17.856], [5.755, 1.759, 18.004], [1.997, 4.392, 18.204], [5.686, 0.87, 21.637], [9.183, 4.861, 23.218], [0.431, 0.901, 23.59], [4.027, 2.179, 16.162], [9.804, 7.68, 12.399], [7.658, 8.936, 16.254], [2.949, 0.8, 16.529], [8.819, 6.803, 15.669], [0.452, 4.148, 17.33], [5.721, 1.881, 16.148], [0.081, 5.46, 16.173], [7.356, 2.496, 16.133], [2.142, 8.751, 14.918], [5.696, 5.96, 19.664], [0.904, 4.775, 14.743], [1.856, 7.598, 12.894], [4.165, 4.893, 19.538], [3.915, 9.67, 16.188], [6.063, 5.63, 16.584], [9.683, 0.832, 15.137], [5.639, 4.135, 17.604], [4.963, 5.003, 15.396], [0.293, 8.278, 16.067], [0.14, 5.483, 13.348], [0.671, 3.15, 15.696]]}, "structure_after_r2SCAN": {"cell_angstrom": [10.5, 10.5, 29.0], "elements": "O Si O O O O O O O O O O O Si Si Si O O Si Si O O O O Si Si O Si Si O Si O Si O O O O Si O Si Si O O O Si O O O O O Si O O O O O O O Si O Si O Si O O Si Si Si Si O O O O Hf O O O Hf O O O Hf O O Hf O O Hf Hf O O Hf O O O O Hf O O O O Hf Hf O Hf O Hf Hf O Hf O O O Hf O O Hf O O Hf O O O Hf Hf O Hf O O O O Hf Hf O O Hf O O O O O Hf O O O O Al Ce Al Al O O Ce Al Al O O O Al O O O O O O", "tags": "100110001110111100110010000011100110110001111101011010011110000111001100121121222111221122211111122121222221211212221121221121112212211221112221111111111111111111111", "positions_angstrom": [[7.829, 9.126, 11.874], [8.002, 7.991, 6.24], [7.133, 3.147, 7.611], [7.897, 6.598, 9.708], [1.252, 6.386, 10.887], [8.863, 3.274, 5.704], [6.727, 7.056, 5.854], [1.797, 2.548, 8.69], [6.832, 6.95, 15.098], [2.614, 5.318, 14.373], [4.679, 5.653, 12.873], [3.029, 1.208, 6.776], [9.5, 0.264, 12.298], [6.449, 9.895, 11.991], [0.715, 1.788, 14.674], [4.097, 5.909, 14.369], [7.755, 9.486, 5.579], [6.931, 1.698, 5.354], [4.777, 4.72, 11.559], [2.195, 9.024, 11.755], [6.109, 5.636, 7.986], [7.339, 0.576, 7.715], [0.692, 4.329, 9.8], [2.779, 5.827, 8.592], [5.842, 5.8, 6.399], [6.678, 1.872, 8.482], [9.803, 2.257, 8.159], [6.895, 0.259, 6.156], [4.58, 9.017, 9.722], [4.197, 7.441, 19.69], [0.578, 6.783, 12.301], [10.271, 7.116, 8.372], [10.006, 3.238, 6.841], [2.805, 9.923, 12.959], [5.6, 3.338, 11.93], [5.298, 10.439, 6.158], [5.784, 5.398, 10.532], [6.857, 2.337, 11.616], [10.113, 4.796, 7.286], [2.876, 5.554, 6.992], [8.895, 7.682, 9.03], [7.039, 2.094, 10.021], [8.376, 2.724, 12.148], [5.548, 9.925, 10.635], [9.519, 9.249, 11.549], [0.35, 2.38, 13.206], [8.03, 8.326, 7.825], [3.268, 4.592, 10.886], [1.516, 6.285, 6.407], [5.685, 9.153, 13.22], [9.753, 1.823, 12.083], [4.183, 9.732, 8.324], [6.527, 0.969, 12.387], [0.881, 2.665, 6.192], [4.234, 6.1, 6.269], [9.313, 8.894, 9.965], [0.768, 9.461, 11.26], [3.244, 8.667, 10.59], [2.041, 5.257, 9.986], [3.01, 3.944, 6.799], [10.464, 6.344, 6.948], [6.355, 4.455, 5.584], [4.367, 0.51, 7.362], [8.092, 5.195, 16.442], [-0.025, 1.986, 10.661], [6.313, 6.37, 9.395], [2.219, 2.569, 7.11], [7.271, 3.165, 5.998], [0.361, 2.787, 9.356], [5.393, 7.684, 9.375], [9.401, 7.14, 5.942], [5.075, 1.674, 8.264], [7.679, 7.299, 19.769], [9.47, 10.16, 22.944], [4.084, 10.137, 19.445], [2.051, 0.932, 14.97], [5.969, 8.697, 21.551], [9.261, 5.902, 19.297], [2.47, 0.92, 21.364], [2.47, 3.445, 21.552], [7.72, 0.954, 23.32], [7.671, 8.537, 18.127], [0.653, 9.852, 19.507], [7.706, 10.025, 19.529], [7.719, 7.578, 21.841], [4.218, 6.205, 23.312], [2.54, 7.287, 17.688], [4.232, 3.32, 17.969], [2.47, 10.162, 22.946], [4.221, 9.013, 23.372], [9.468, 0.914, 21.361], [5.962, 0.609, 19.305], [7.755, 2.109, 19.699], [2.798, 1.756, 17.62], [9.417, 9.774, 17.718], [9.888, 4.253, 18.311], [5.91, 8.891, 15.082], [4.22, 0.954, 23.316], [2.47, 8.695, 21.553], [7.524, 4.866, 19.314], [5.97, 6.171, 21.359], [2.715, 6.021, 19.217], [4.22, 2.33, 21.845], [9.47, 3.44, 21.556], [5.97, 4.914, 22.941], [7.717, 3.764, 23.371], [4.218, 7.581, 21.842], [8.522, 0.51, 16.115], [7.719, 9.012, 23.367], [4.037, 8.728, 18.04], [4.331, 2.198, 19.677], [0.721, 3.761, 23.371], [9.328, 7.216, 17.752], [5.971, 10.163, 22.944], [9.471, 8.692, 21.553], [0.717, 6.202, 23.321], [9.495, 0.692, 19.301], [0.717, 6.948, 19.551], [9.473, 6.164, 21.36], [2.255, 0.681, 19.254], [2.464, 6.169, 21.362], [4.22, 3.764, 23.37], [0.704, 1.945, 19.723], [0.65, 8.446, 17.932], [0.719, 7.575, 21.846], [6.587, 0.359, 15.275], [7.887, 3.336, 17.863], [6.11, 6.855, 17.78], [0.72, 9.011, 23.372], [7.719, 6.205, 23.312], [5.913, 9.481, 17.819], [2.469, 4.913, 22.944], [7.718, 2.327, 21.846], [2.252, 9.752, 17.632], [4.116, 7.526, 14.813], [0.72, 2.326, 21.845], [5.97, 3.447, 21.55], [9.248, 1.744, 17.612], [6.131, 1.689, 17.685], [2.282, 4.393, 17.995], [5.972, 0.921, 21.364], [9.47, 4.912, 22.944], [0.718, 0.952, 23.316], [4.436, 2.375, 15.831], [9.81, 7.796, 12.418], [7.898, 8.918, 16.003], [3.359, 1.038, 16.109], [9.007, 6.794, 15.38], [0.72, 4.178, 17.158], [6.1, 1.942, 15.872], [0.341, 5.53, 16.066], [7.745, 2.508, 15.866], [2.288, 8.932, 14.763], [6.047, 5.956, 19.424], [1.031, 4.833, 14.602], [1.872, 7.696, 12.827], [4.482, 4.976, 19.231], [4.116, 9.87, 15.953], [6.32, 5.651, 16.394], [10.053, 0.739, 15.012], [6.025, 4.086, 17.377], [4.912, 5.162, 15.509], [0.516, 8.332, 15.844], [0.116, 5.626, 13.35], [0.855, 3.2, 15.553]]}, "run_times": ["melt and quench of 2 cells with the learned potential PET-MAD, 64 runs (165 atoms): 2,062 to 5,563 s each on 4 vCPUs (AMD EPYC, Intel Xeon).", "r²SCAN relaxation, 128 runs (165 atoms): 349 to 7,947 s each on 16 vCPUs (AMD EPYC, Intel Xeon).", "HSE06 single point, 4 runs (165 atoms): 695 to 924 s each on 16 vCPUs (AMD EPYC)."]}